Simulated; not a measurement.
{"formula": "Cd3V4(PO4)6", "space_group": "P-1", "property": "relaxed structure and formation energy", "method": {"name": "r²SCAN+U (U = 1 eV on V)", "program": "dft", "known_error": "On oxides and halides with a U in our tests, it missed measured formation enthalpies by 0.03 eV per atom and volumes by 1% on average. Its competing phases and elements may have used any of our builds. Put on one zero, their energies agreed within 0.13 meV per atom in nine of ten, but about one magnetic run in fifty ended in another state."}, "notes": ["The hull is built from a list of measured and predicted phases of these elements, in the same method. Most of those were relaxed by a learned potential and then loosely by DFT, which in a few left the potential's cell as it was.", "The energies of the metals with a U, and of O₂, F₂ and Cl₂, each have a shift that is fitted to measured formation enthalpies.", "A label such as Cd1 counts that element's sites, in the structure's order.", "The formation energy is relative to hcp Cd, V's fitted energy, black P (measured enthalpies usually start from red P or else from white P, which lies higher) and O₂'s fitted energy.", "Its gap is called direct or indirect in the zone of the magnetic cell, which is twice as large as the crystal's primitive cell and folds its bands.", "In our tests on oxides, the gap in r²SCAN with a U missed measured ones by 0.5 eV on average, and was about as often too wide as too narrow.", "r²SCAN+U can choose the wrong magnetic order, or give one to a crystal that really has none."], "caution": "Some of these results are doubtful; see the notes after them.", "structure": {"cell": {"a": 6.486, "b": 8.69, "c": 8.867, "alpha": 90.09, "beta": 108.06, "gamma": 106.98}, "sites": [["Cd", "1a", 0, 0, 0], ["Cd", "2i", 0.2571, 0.7544, 0.2472], ["V", "2i", 0.1339, 0.8797, 0.5672], ["V", "2i", 0.3695, 0.4362, 0.1166], ["P", "2i", 0.1303, 0.6463, 0.8579], ["P", "2i", 0.2474, 0.2175, 0.7765], ["P", "2i", 0.3578, 0.1458, 0.3579], ["O", "2i", 0.0302, 0.2366, 0.6518], ["O", "2i", 0.0984, 0.4855, 0.161], ["O", "2i", 0.1369, 0.7058, 0.697], ["O", "2i", 0.1696, 0.7844, 0.9787], ["O", "2i", 0.1797, 0.094, 0.4477], ["O", "2i", 0.226, 0.2406, 0.9435], ["O", "2i", 0.2712, 0.0507, 0.7527], ["O", "2i", 0.2888, 0.016, 0.2196], ["O", "2i", 0.3219, 0.5612, 0.9177], ["O", "2i", 0.357, 0.3064, 0.2896], ["O", "2i", 0.4081, 0.8407, 0.5213], ["O", "2i", 0.4601, 0.3482, 0.7618]], "relaxed_in": "r²SCAN+U (U = 1 eV on V)", "before_relaxation": {"source": "a calculated one from the Materials Project", "space_group": "P1", "cell": {"a": 6.576, "b": 8.904, "c": 8.93, "alpha": 89.86, "beta": 71.93, "gamma": 72.29}, "sites": [["Cd", "1a", 0, 0, 0], ["Cd", "1a", 0.2263, 0.2303, 0.7307], ["Cd", "1a", 0.7207, 0.7362, 0.224], ["V", "1a", 0.1047, 0.1005, 0.4142], ["V", "1a", 0.3388, 0.5461, 0.8606], ["V", "1a", 0.603, 0.4168, 0.0988], ["V", "1a", 0.8354, 0.8601, 0.5511], ["P", "1a", 0.1077, 0.3373, 0.1242], ["P", "1a", 0.2197, 0.7633, 0.2029], ["P", "1a", 0.3295, 0.8371, 0.6228], ["P", "1a", 0.6146, 0.1261, 0.3386], ["P", "1a", 0.7238, 0.1956, 0.7612], ["P", "1a", 0.8333, 0.6252, 0.8404], ["O", "1a", 0.0049, 0.744, 0.3287], ["O", "1a", 0.0675, 0.4981, 0.8194], ["O", "1a", 0.1138, 0.2756, 0.2842], ["O", "1a", 0.1514, 0.8903, 0.5321], ["O", "1a", 0.1604, 0.2, 0.9997], ["O", "1a", 0.1978, 0.7413, 0.0353], ["O", "1a", 0.2349, 0.9311, 0.2231], ["O", "1a", 0.2646, 0.9648, 0.7608], ["O", "1a", 0.2907, 0.426, 0.0672], ["O", "1a", 0.3275, 0.6773, 0.6867], ["O", "1a", 0.3807, 0.1381, 0.458], ["O", "1a", 0.4338, 0.6359, 0.2182], ["O", "1a", 0.5098, 0.3252, 0.7466], ["O", "1a", 0.5635, 0.8226, 0.5011], ["O", "1a", 0.6148, 0.2862, 0.2744], ["O", "1a", 0.6508, 0.534, 0.8942], ["O", "1a", 0.687, 0.9999, 0.1974], ["O", "1a", 0.7026, 0.0314, 0.7364], ["O", "1a", 0.7477, 0.2189, 0.9277], ["O", "1a", 0.7817, 0.7605, 0.9637], ["O", "1a", 0.7912, 0.0727, 0.43], ["O", "1a", 0.8278, 0.6848, 0.679], ["O", "1a", 0.8751, 0.4625, 0.1423], ["O", "1a", 0.9383, 0.2165, 0.6351]]}}, "values": {"formation_energy_eV_per_atom": -2.427, "energy_above_hull_meV_per_atom": 0, "band_gap_eV": 1.6, "gap_is_direct": true, "least_direct_gap_eV": 1.6, "density_g_per_cm3": 4.08, "volume_Å3_per_atom": 12.22, "magnetic_order": "antiferromagnetic", "kind_of_order_is_decided_in_this_method": true, "net_moment_μB_per_formula_unit": 0.0, "dimensions_of_bonding": 3, "is_polar": false, "nearest_neighbours_Å": {"P–O": 1.52, "V–O": 1.9, "Cd–O": 2.21}, "neighbours": {"Cd1": "6 O (2 at 2.21, 2 at 2.33 and 2 at 2.47 Å)", "Cd2": "6 O at 2.24 to 2.35 Å", "V1 and V2": "6 O at 1.90 to 2.13 Å [VO₆ octahedron, uneven bonds, angles 79 to 106°]", "P1, P2 and P3": "4 O at 1.52 to 1.58 Å", "O1, O2, O6, O11 and O12": "1 P at 1.53 to 1.55 Å, 1 V at 1.98 to 2.07 Å and 1 Cd at 2.28 to 2.35 Å", "O3, O7 and O10": "1 P at 1.52 to 1.53 Å and 1 V at 1.90 to 2.00 Å (P–O–V 133 to 149°)", "O4 and O8": "1 P at 1.52 to 1.53 Å and 2 Cd at 2.21 to 2.47 Å", "O5 and O9": "1 P at 1.56 to 1.58 Å and 2 V at 2.06 to 2.13 Å"}, "shortest_distances_of_other_pairs_Å": {"V–V": 3.08, "Cd–V": 3.35, "Cd–Cd": 3.46}, "lowest_mixture_of_other_formulas": [{"formula": "VPO4", "space_group": "Cmcm", "share_of_atoms": 0.649, "formation_energy_eV_per_atom": -2.574, "structure_is_from": "the Materials Project"}, {"formula": "Cd3(PO4)2", "space_group": "P2_1/c", "share_of_atoms": 0.351, "formation_energy_eV_per_atom": -2.134, "structure_is_by_analogy": true}], "energy_above_that_mixture_meV_per_atom": -8}, "notes_on_the_results": {"notes": ["DFT reaches this structure both by itself and after a learned potential has taken the relaxation's first steps. No distortion of lower symmetry was looked for, except any that an order of spins or orbitals brings, so the crystal may be unstable against one.", "The crystal's relaxation began in space group P1 with 37 atoms in the primitive cell, and ended within 0.03 Å of the higher symmetry of space group P-1.", "Through its 6 O, Cd1 shares edges with 2 Cd, and corners with 2 V and 6 P. Through its 6 O, Cd2 shares edges with 1 Cd and 2 V, and corners with 6 P. Through its 6 O, V1 shares edges with 1 Cd and 1 V, and corners with 6 P. Through its 6 O, V2 shares edges with 1 Cd and 1 V, and corners with 1 Cd and 6 P. Through its 4 O, each P shares corners with 3 Cd and 4 V.", "No other structure of this formula was found to lie lower.", "Occupations of the d shells' natural orbitals, out of 1 for each spin, with U = 1 eV on V: V1, majority 0.99 × 2, 0.24, 0.19, 0.15 and minority 0.20, 0.18, 0.11, 0.07, 0.06; V2, majority 0.99, 0.98, 0.24, 0.20, 0.15 and minority 0.20, 0.18, 0.11, 0.07, 0.06.", "The electrons with a U may settle in several states, and this is the lowest that a search found in this cell."]}, "run_times": {"relaxation_and_ground_state": ["The learned potential PET-OMat, first guess at the structure, which DFT may not use (37 atoms): 13 s on 4 vCPUs (Intel Xeon).", "r²SCAN+U single point, 46 runs: from 16 s (37 atoms, 32 k-points, spin-polarised, light settings) to 1.8 min (74 atoms, 16 k-points, spin-polarised, light settings) on 16 vCPUs, summing to 40 min.", "r²SCAN+U search for the lowest filling of the orbitals (37 atoms, 8 k-points, spin-polarised, light settings): 6.0 min on 4 vCPUs (Intel Xeon).", "r²SCAN+U search for the lowest filling of the orbitals, 2 runs (spin-polarised, light settings): 62 s (74 atoms, 4 k-points) and 88 s (37 atoms, 8 k-points) on 16 vCPUs (Intel Xeon).", "r²SCAN+U relaxation, 5 runs (spin-polarised): from 74 s (37 atoms, 18 k-points, 6 steps) to 6.8 min (74 atoms, 48 k-points, 2 steps) on 16 vCPUs (Intel Xeon), summing to 16 min.", "r²SCAN+U single point with band energies, 2 runs (74 atoms, 48 k-points, spin-polarised): 7.0 min (bands at 61 k-points) and 8.1 min (bands at 44 k-points) on 16 vCPUs (Intel Xeon).", "Together these used 20 vCPU-hours."]}}